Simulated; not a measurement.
{"formula": "CsOsF6", "space_group": "R-3m", "property": "effective masses", "method": {"name": "r²SCAN without spin–orbit coupling or phonons, as the bare bands' conductivity masses, averaged over each edge's carriers at 300 K", "program": "The DFT code and BoltzTraP2 26.3.1"}, "notes": ["A carrier's mass is the harmonic mean over directions.", "The distance to the next band is the least at one k-point, among the states within 0.1 eV of the edge.", "Spin–orbit coupling on its heavy atoms can change the masses markedly.", "The moments are held in their order, which a real crystal may have lost at 300 K. Another order, even of nearly the same energy, can halve or double a heavy mass.", "Values are capped at 50 mₑ. A heavier mass is only rough, and the interpolation's noise can make it far too light.", "The remaining notes are on the crystal's structure and ground state.", "With spin–orbit coupling a gap in r²SCAN is usually too narrow, so it needn't be nearer the real one than the gap without.", "The magnetic orders were compared without spin–orbit coupling, which is strong on Os, and can change which is lowest.", "r²SCAN can choose the wrong magnetic order, or give one to a crystal that really has none."], "caution": "Some of these results are doubtful; see the notes after them.", "values": {"electron_mass_mₑ": "over 50", "electron_masses_by_direction_mₑ": {"in the ab plane": "over 50", "along c": "over 50"}, "electron_density_of_states_mass_mₑ": "over 50", "distance_to_the_next_conduction_band_of_its_spin_eV": 0.01, "hole_mass_mₑ": "over 50", "hole_masses_by_direction_mₑ": {"in the ab plane": "over 50", "along c": "over 50"}, "hole_density_of_states_mass_mₑ": "over 50", "distance_to_the_next_valence_band_of_its_spin_eV": 0.0}, "structure": {"cell": {"a": 8.017, "c": 8.016}, "sites": [["Cs", "3a", 0, 0, 0], ["Os", "3b", 0, 0, 0.5], ["F", "18h", 0.11, 0.89, 0.6388]], "relaxed_in": "r²SCAN", "starting_structure": "a calculated one from the Alexandria database"}, "ground_state": {"method": "r²SCAN", "program": "dft", "energy_above_hull_meV_per_atom": 0, "magnetic_order": "antiferromagnetic"}, "notes_on_the_results": {"notes": ["Electrons: 800 mₑ in the ab plane and 460 along c, with a harmonic mean of 640. Their density-of-states mass, with all bands and valleys, is 52 mₑ. At the edge's own wavevector, the next band of its spin lies 0.02 eV higher. Among the states within 0.1 eV of the edge, that vertical distance falls to about 0.01 eV.", "Holes: 360 mₑ in the ab plane and 220 along c, with a harmonic mean of 290. Their density-of-states mass, with all bands and valleys, is 62 mₑ. At the edge's own wavevector, the next band of its spin lies 0.01 eV lower. Among the states within 0.1 eV of the edge, that vertical distance falls to zero.", "The gap of these bands, 2.29 eV, is well under HSE06's, 3.84, so their edges may be other states than the real ones, or have other shapes.", "The magnetic cell is twice as large as the crystal's primitive cell. That folds the bands, so the next band can be the same one, brought from another wavevector.", "The interpolation failed our checks on a uniform k-mesh of 175 points, so these masses are from one of 676, with any finer points near the band edges.", "The remaining notes are on the crystal's structure and ground state.", "Without a U, the gap in r²SCAN of a compound with moments on an open d shell can be several times too narrow."], "on_the_method": {"known_error": "We have no test on magnets or on bands as narrow as its electrons' and holes', whose masses depend strongly on the functional, and whose real carriers often hop as small polarons."}}, "run_times": {"this_property": ["r²SCAN single point with band energies, 9 runs (16 atoms, 175 k-points, spin-polarised): from 7 s (bands at 1 k-point) to 2.2 min (bands at 320 k-points) on 16 vCPUs, summing to 5.0 min.", "BoltzTraP2, band interpolation and Boltzmann transport, 2 runs (16 atoms, 12 bands): 6 s (77 irreducible k-points) and 7 s (26 irreducible k-points) on 4 vCPUs (Intel Xeon).", "Together these used 80 vCPU-minutes."]}}